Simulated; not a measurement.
{"formula": "Cu9ZnGa2", "space_group": "P4/mmm", "property": "relaxed structure and formation energy", "method": {"name": "r²SCAN", "program": "dft", "known_error": "On alloys and other crystals with few anions or none in our tests, it missed measured formation enthalpies by 0.05 eV per atom and volumes by 1.5% on average. Its competing phases and elements may have used any of our builds. Put on one zero, their energies agreed within 0.13 meV per atom in nine of ten, but about one magnetic run in fifty ended in another state."}, "notes": ["A learned potential took the relaxation's first steps, and DFT finished it. No distortion of lower symmetry was looked for, except any that an order of spins or orbitals brings, so the crystal may be unstable against one.", "The hull is built from a list of measured and predicted phases of these elements, in the same method. Most of those were relaxed by a learned potential and then loosely by DFT, which in a few left the potential's cell as it was.", "In our tests the cohesive energies of 22 transition metals missed by 0.4 eV per atom on average, and a compound carries its elements' errors in proportion.", "The states at the Fermi level are averaged over about 0.1 eV.", "A label such as Cu1 counts that element's sites, in the structure's order.", "The formation energy is relative to fcc Cu, hcp Zn and α-Ga.", "Our list of phases has no other structure of this formula, so none was compared."], "structure": {"cell": {"a": 3.663, "c": 10.789}, "sites": [["Cu", "1a", 0, 0, 0], ["Cu", "2e", 0, 0.5, 0.5], ["Cu", "2g", 0, 0, 0.3328], ["Cu", "4i", 0, 0.5, 0.1658], ["Zn", "1c", 0.5, 0.5, 0], ["Ga", "2h", 0.5, 0.5, 0.3324]], "relaxed_in": "r²SCAN", "before_relaxation": {"source": "a calculated one from the Alexandria database", "space_group": "P4/mmm", "cell": {"a": 3.693, "c": 11.065}, "sites": [["Cu", "1a", 0, 0, 0], ["Cu", "2e", 0, 0.5, 0.5], ["Cu", "2g", 0, 0, 0.3343], ["Cu", "4i", 0, 0.5, 0.1659], ["Zn", "1c", 0.5, 0.5, 0], ["Ga", "2h", 0.5, 0.5, 0.3316]]}}, "values": {"formation_energy_eV_per_atom": -0.088, "energy_above_hull_meV_per_atom": 8, "cohesive_energy_eV_per_atom": 3.6, "band_gap_eV": 0.0, "states_at_fermi_level_per_eV_per_atom": 0.28, "unenhanced_sommerfeld_coefficient_mJ_per_K2_per_mol_of_atoms": 0.65, "density_g_per_cm3": 8.91, "volume_Å3_per_atom": 12.06, "magnetic_order": "none", "dimensions_of_bonding": 3, "is_polar": false, "nearest_neighbours_Å": {"Cu–Cu": 2.56, "Cu–Zn": 2.56, "Cu–Ga": 2.57}, "neighbours": {"Cu1": "8 Cu at 2.56 Å and 4 Zn at 2.59 Å [cuboctahedron]", "Cu2": "8 Cu (4 at 2.57 and 4 at 2.59 Å) and 4 Ga at 2.57 Å [cuboctahedron]", "Cu3": "8 Cu at 2.57 Å and 4 Ga at 2.59 Å [cuboctahedron]", "Cu4": "8 Cu (2 at 2.56, 2 at 2.57 and 4 at 2.59 Å), 2 Zn at 2.56 Å and 2 Ga at 2.57 Å [cuboctahedron]", "Zn": "12 Cu (8 at 2.56 and 4 at 2.59 Å) [cuboctahedron]", "Ga": "12 Cu (8 at 2.57 and 4 at 2.59 Å) [cuboctahedron]"}, "shortest_distances_of_other_pairs_Å": {"Zn–Ga": 3.59, "Ga–Ga": 3.62, "Zn–Zn": 3.66}, "lowest_mixture_of_other_formulas": [{"formula": "Cu6ZnGa", "space_group": "P-6m2", "share_of_atoms": 0.667, "formation_energy_eV_per_atom": -0.092, "structure_is_from": "OQMD"}, {"formula": "Cu3Ga", "space_group": "P6_3/mmc", "share_of_atoms": 0.333, "formation_energy_eV_per_atom": -0.105, "structure_is_from": "the Materials Project"}], "energy_above_that_mixture_meV_per_atom": 8}, "notes_on_the_results": {"notes": ["The relaxed crystal is itself among the listed phases, one from Alexandria.", "No lower state came from starting with parallel spins."]}, "run_times": {"relaxation_and_ground_state": ["The learned potential PET-MAD, first guess at the structure, which DFT may not use (12 atoms): 14 s on 4 vCPUs (AMD EPYC).", "r²SCAN single point, 5 runs (12 atoms): from 26 s (256 k-points, light settings) to 54 s (588 k-points) on 4 vCPUs (Intel Xeon), summing to 3.4 min.", "r²SCAN relaxation, 2 runs (12 atoms): 10 s (588 k-points, 6 steps) and 17 s (256 k-points, 8 steps) on 16 vCPUs.", "r²SCAN single point with band energies (12 atoms, 324 k-points, bands at 156 k-points): 11 s on 16 vCPUs (Intel Xeon).", "Together these used 25 vCPU-minutes."]}}